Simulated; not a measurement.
{"formula": "Hf(HPO4)2·H2O", "space_group": "P2_1/c", "property": "point defect", "of": {"defect": "interstitial O"}, "method": {"name": "r²SCAN+rVV10 supercell at one k-point, searched from several starting structures in PBEsol, corrected for its size, and set against HSE06's band edges", "program": "VASP 6.6.1, with our DFT code for the band edges and the permittivity, and pydefect 0.10.1 for the correction"}, "notes": ["Charges from 0 to −2 were calculated, in a supercell of 128 atoms whose images lie 10.2 Å apart. There, at one mean-value k-point, away from Γ, VASP relaxed eight defect structures with PBEsol, and then, with r²SCAN+rVV10, the best at each charge that the defect held. A relaxation stops, often at its first step in the second functional, once it is predicted to gain under 4 meV more in the first or 8 meV in the second, and that gain is counted. One that runs out of steps may have up to 50 meV left. The size correction (after Kumagai and Oba) uses a static permittivity of 5.3 to 7.5 by axis.", "Each charge's spin was chosen at a k-point that splits degenerate levels, and in PBEsol unless another came close there, so a higher one may be the true one. Only its likeliest places were calculated, so a lower one may have been missed. Only the nearest neighbours are listed, so longer bonds may be left out.", "The remaining notes are on the crystal's structure and ground state.", "The gap in r²SCAN+rVV10 is typically 20 to 30% too narrow, by our tests."], "caution": "Some of these results are doubtful; see the notes after them.", "values": {"stable_charges": null, "transition_levels": null, "formation_energy_with_fermi_level_at_valence_band_top_eV": null, "formation_energy_with_fermi_level_in_mid_gap_eV": null}, "structure": {"cell": {"a": 8.872, "b": 5.125, "c": 16.065, "beta": 111.76}, "sites": [["Hf", "4e", 0.2412, 0.2498, 0.4892], ["H", "4e", 0.16, 0.1012, 0.2437], ["H", "4e", 0.2073, 0.6189, 0.2508], ["H", "4e", 0.3251, 0.77, 0.3305], ["H", "4e", 0.4286, 0.7416, 0.7302], ["P", "4e", -0.0057, 0.7502, 0.3845], ["P", "4e", 0.4779, 0.757, 0.6074], ["O", "4e", 0.0476, 0.0296, 0.9112], ["O", "4e", 0.0933, 0.2416, 0.7207], ["O", "4e", 0.1243, 0.1554, 0.5737], ["O", "4e", 0.138, 0.5642, 0.9068], ["O", "4e", 0.2719, 0.722, 0.7658], ["O", "4e", 0.3336, 0.5785, 0.5622], ["O", "4e", 0.3704, 0.1668, 0.908], ["O", "4e", 0.437, 0.0377, 0.5737], ["O", "4e", 0.4769, 0.2459, 0.7893]], "relaxed_in": "r²SCAN+rVV10", "starting_structure": "a calculated one from the Materials Project"}, "ground_state": {"method": "r²SCAN+rVV10", "program": "our DFT code", "energy_above_hull_meV_per_atom": 0, "magnetic_order": "none"}, "notes_on_the_results": {"notes": ["The band edges are HSE06's, by our DFT code, 7.7 eV apart. Aligned by the mean electrostatic potential, HSE06's valence-band top lies 0.85 eV below r²SCAN+rVV10's, and its conduction-band bottom 0.52 eV above r²SCAN+rVV10's, whose gap is 6.31 eV with the supercell's settings. These values leave out spin–orbit coupling, which narrows the ground state's gap by 0.05 eV. Unless it is said below, a deep level stays put while those edges move, so its depth changes by that edge's shift.", "The defect's levels aren't settled, since at a charge of −2 a run didn't finish or didn't settle.", "The study goes on without counting those runs of the defect, so none of the numbers below is settled. That leaves no calculated state at a charge of −2, though one there may be stable. It may lie far lower, so any formation energy below may be far too high, and any charge beyond those that were calculated is a guess. As the Fermi level rises through the gap, the defect's charge goes from 0 to −1. (0/−1) lies 2.80 eV above the valence-band top and 4.88 eV below the conduction-band bottom.", "At a charge of −1, with one unpaired electron and 67% of the atoms' spin on one O, it has 1 H at 1.09 Å, and one H atom has moved 1.2 Å towards it. At a charge of 0, it has 1 O at 1.48 Å and 1 H at 1.60 Å, and 2 H atoms have moved 0.8 Å towards it.", "Formation energy, not settled: 2.22 eV with the Fermi level in mid-gap (3.26 eV at the valence-band top and −1.62 eV at the conduction-band bottom), under the conditions of growth that favour the defect most, with a chemical potential, counted from the element at 0 K, of −1.10 eV for O, in equilibrium with O₂ gas at 1000 K and 1 bar. Under the conditions that favour it least, it costs 0.77 eV more. Where the energy is below zero, the defect would form until it had moved the Fermi level.", "At a charge of 0 the defect can capture an electron from the conduction-band bottom, which frees 4.88 eV. Its luminescence isn't settled, since the run at a charge of −1 with the atoms held didn't finish.", "At a charge of −2 at least one starting structure didn't settle, or rearranged the whole cell, and is left out. No run was made at a positive charge, since the search stops where PBEsol shows no level of the defect's own for more holes, so such a state isn't ruled out."], "on_the_method": {"known_error": "This sort of defect wasn't checked systematically, but donors' levels deeper than 0.1 eV were 0.4 eV from measured ones on average, and anion vacancies' 0.6 eV; formation energies were 0.5 eV off for Schottky and Frenkel pairs, nearly all in halides, and a like calculation of neutral oxygen vacancies was 0.8 eV off."}}, "run_times": {"this_property": ["Our DFT code, r²SCAN single point, 2 runs (64 atoms): 12 s (18 k-points) and 21 s (60 k-points) on 16 vCPUs (AMD EPYC).", "Our DFT code, r²SCAN single point with band energies, 3 runs (64 atoms): from 10 s (30 k-points, bands at 4 k-points) to 25 s (18 k-points, bands at 21 k-points) on 16 vCPUs (AMD EPYC), summing to 55 s.", "Our DFT code, HSE06 single point with band energies (64 atoms, 8 k-points, bands at 1 k-point): 4.8 min on 16 vCPUs (AMD EPYC).", "Our DFT code, r²SCAN DFPT Γ-point phonons, permittivity and Born charges with their ground state (64 atoms, 18 k-points): 85 min on 16 vCPUs (AMD EPYC).", "pydefect, finite-size charge corrections, 2 runs: 2 to 3 s each on 4 vCPUs (AMD EPYC).", "Its runs, timed or not, include those on the perfect crystal, and any on an element, but not those behind its hull of competing phases."]}}